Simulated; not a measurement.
{"fragment": "Al(CH3CH(CH2)CH3)(Me-amd)", "formula": "AlC8H18N2", "abbreviations": {"CH3CH(CH2)CH3": "isobutyl, C4H9", "Me-amd": "N,N'-dimethylacetamidinate, C4H9N2"}, "face": "NiAl(100)", "about": "Part of a network of reactions for the thermal atomic layer deposition of NiAl on itself. The slab was cut from the crystal at rev-vdW-DF2's lattice (a = 2.881 Å), and is 8.6 Å thick, with its lowest 57% of atoms held and Al outermost. In rev-vdW-DF2 its surface energy is 26% above that of the lowest face that was tried, (110), at chemical potentials midway between those of the film's equilibria with its two neighbouring solids. In rev-vdW-DF2's tests of this slab with Cl, CO and an adatom, a finer k-mesh than the energies' moved an energy of adsorption by up to 0.02 eV (1.4%), a wider cell (where the site was the same) by 0.007 eV (0.4%), and more held layers by 0.03 eV (1.9%), where the percentages are of those energies' mean size.", "method": "Plane-wave PAW DFT. rev-vdW-DF2 made the structures and vibrations, from starts that learned potentials proposed, and r²SCAN+rVV10, optB88-vdW and RPBE are single points on those structures. optB88-vdW is close kin to rev-vdW-DF2, so their agreement shows little, and RPBE has no dispersion, so it binds large fragments too weakly. A star marks what is adsorbed. Each fragment is alone in its cell on a clean face, where a film that grows is crowded and rough. Energies are electronic, with no zero-point energy unless they say so. The slab is Al72Ni54, with its lowest 72 atoms held, in a cell of 1.49 nm² by 27.5 Å, with a dipole correction. Its k-mesh is 2×2 shifted for structures and 3×3 shifted for energies, which are extrapolated from a Gaussian smearing of 0.2 eV. Each energy had a search for lower electronic states. rev-vdW-DF2's also tested for a magnet, and the other methods have spin only where it found one. Free molecules and solids were relaxed in rev-vdW-DF2 too, in cells and meshes of their own, and each method has one cutoff for them and the slab. Atoms count as bonded within 1.22 times the sum of their covalent radii plus 0.1 Å, and hollows of different stacking aren't told apart. Wavenumbers are with the slab held still, so by the reduced mass the stretch of a bond to one of its atoms is too low, by up to about half where that atom is much the lighter.", "search": "The learned potential PET-MAD relaxed 112 starts, which were made by docking it at random sites. It then tried 96 changes to the lowest. Another learned potential relaxed 144 more starts. DFT relaxed 4 of the proposed structures.", "known_errors": ["Against 9 binding energies of H, O and small molecules on Ru, Rh and Ir, derived from measurements, the mean absolute error was 0.33 eV (29% of the mean size) in rev-vdW-DF2, 0.49 (43%) in r²SCAN+rVV10, 0.33 (29%) in optB88-vdW and 0.29 (25%) in RPBE. In rev-vdW-DF2, all of them were too strong. RPBE's error is mostly that of NH₃ and two alkanes, which it binds too weakly or not at all. In rev-vdW-DF2, 7 differences between them of over 0.2 eV (0.61 on average) were 25% off, and 100% had the right sign. So rev-vdW-DF2 missed our pass mark (0.2 eV and 25%, with differences under 50% off and 85% right in sign). Trends between faces are barely tested. No measured case had a halogen, a precursor or a large ligand, or was on Mo or a compound.", "In all 26 whole reactions that were checked against tabulated enthalpies (of metal halides, carbonyls and RuO₄), all four methods put the way from the gaseous precursor to the film too far uphill, by a mean 1.6 to 1.9 eV a molecule (47% to 57% of the mean size). Their spread doesn't show this error, and how it's shared among the steps is unknown.", "A random 75 early fragments were searched again, about three times as hard and from another seed. In rev-vdW-DF2 that found a state over 0.1 eV lower (3% of a mean formation energy) in 6 of them, by at most 0.8 eV. The larger ones among them had had about 50 to 65 starts on PET-MAD, where later ones have 112."], "first_starts_that_became_something_else_on_PET-MAD": {"Al(Me-amd)* + CH3CH(CH2)CH3*": 5, "Al(CH3CH(CH2)CH3)(CH3CNCH3)(CH3N)*": 1}, "formation_energy_eV": {"reaction": "Al(solid) + 8 CH4(g) + 2 NH3(g) → Al(CH3CH(CH2)CH3)(Me-amd)* + 10 H2(g)", "rev-vdW-DF2": 2.98, "r²SCAN+rVV10": 3.68, "optB88-vdW": 2.59, "RPBE": 6.37, "range": "3.78 eV, 97% of their mean size (1.09 eV without RPBE)", "signs": "agree"}, "in_rev-vdW-DF2": {"bonded": "Al to 3 Al; N to 1 Al; C to 1 Al; N to 2 Al", "bonds_to_the_slab_Å": {"Al1–Al(s)": [2.59, 2.69, 3.04], "N19–Al(s)": [1.98], "C20–Al(s)": [2.12], "N25–Al(s)": [2.0, 2.07]}, "own_bonds_Å": {"Al1–C2": 2.0, "C2–C5": 1.54, "C5–C7": 1.53, "C5–C11": 1.53, "Al1–N19": 2.03, "C15–N19": 1.49, "N19–C20": 1.51, "C20–C21": 1.53, "C20–N25": 1.54, "N25–C26": 1.49}, "bader_charge_e": "not given, as its basins were doubtful", "work_function_eV": {"clean": 4.24, "with_it": 3.83}, "largest_move_of_a_slab_atom_Å": 0.23, "poses_and_their_eV_above_it_on_the_structures_mesh": [["Al to 3 Al; N to 1 Al; C to 1 Al; N to 2 Al", 0.0], ["Al to 3 Al; N to 1 Al (×2); C to 1 Al", 0.07], ["Al to 3 Al; N to 1 Al (×2); C to 1 Al", 0.09]], "structure_Å": "Al1 0.00 0.00 2.09; C2 -0.20 -0.39 4.04; H3 0.24 0.45 4.62; H4 0.45 -1.26 4.25; C5 -1.62 -0.68 4.55; H6 -1.56 -0.89 5.64; C7 -2.22 -1.92 3.88; H8 -3.22 -2.16 4.28; H9 -1.57 -2.80 4.01; H10 -2.33 -1.75 2.79; C11 -2.54 0.53 4.37; H12 -3.54 0.34 4.78; H13 -2.66 0.77 3.30; H14 -2.13 1.42 4.87; C15 0.63 2.73 2.85; H16 0.99 3.74 2.59; H17 -0.47 2.78 2.90; H18 1.01 2.46 3.85; N19 1.03 1.73 1.82; C20 2.51 1.45 1.71; C21 3.05 0.72 2.93; H22 2.56 -0.27 3.03; H23 4.13 0.52 2.81; H24 2.91 1.25 3.89; N25 3.32 2.73 1.45; C26 3.89 3.39 2.65; H27 4.43 4.29 2.34; H28 3.12 3.69 3.37; H29 4.62 2.74 3.17; Al(s) 0.47 2.14 -0.03; Al(s) -1.59 0.19 0.05; Al(s) 0.53 -1.75 0.12; Al(s) 2.54 0.22 -0.01; Al(s) 4.55 2.22 -0.04; Al(s) 2.60 4.05 0.02"}, "run_times": ["a search for a fragment's poses with the learned potential PET-MAD (155 atoms): 1,211 s on 16 vCPUs (AMD EPYC).", "relaxations with a learned potential, and not DFT (155 atoms): 34 s on one shared H100.", "rev-vdW-DF2 relaxation of a slab, 5 runs (126 to 155 atoms): 69 to 1,127 s each on 16 vCPUs (AMD EPYC, Intel Xeon).", "rev-vdW-DF2 single point on a slab, with a search for lower electronic states, 4 runs (126 to 155 atoms): 41 to 1,460 s each on 16 vCPUs (AMD EPYC, Intel Xeon).", "r²SCAN+rVV10 single point on a slab, with a search for lower electronic states, 2 runs (126 to 155 atoms): 311 to 395 s each on 16 vCPUs (AMD EPYC, Intel Xeon).", "optB88-vdW single point on a slab, with a search for lower electronic states, 2 runs (126 to 155 atoms): 259 to 290 s each on 16 vCPUs (Intel Xeon).", "RPBE single point on a slab, with a search for lower electronic states, 2 runs (126 to 155 atoms): 141 to 196 s each on 16 vCPUs (Intel Xeon).", "rev-vdW-DF2 force constants of an adsorbate by finite differences in the DFT code, 5 runs (155 atoms): 674 to 1,469 s each on 16 vCPUs (AMD EPYC)."]}